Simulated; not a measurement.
{"formula": "Zn3SeS2", "space_group": "Cc", "property": "point defect", "of": {"defect": "S vacancy", "site": ["S", "4a", 0.3857, 0.2524, 0.6301]}, "method": {"name": "HSE06 supercell at one k-point, with the atoms held where r²SCAN left them after a search in PBEsol, and corrected for its size", "program": "VASP 6.6.1, with our DFT code for the band gap and the permittivities, and pydefect 0.10.1 for the correction", "known_error": "Seven anion vacancies' levels were 0.5 eV from measured ones on average."}, "notes": ["The remaining notes are on the crystal's structure and ground state.", "The gap in r²SCAN is typically 20 to 30% too narrow, by our tests."], "caution": "Some of these results are doubtful; see the notes after them.", "values": {"host_band_gap_eV": 2.98, "stable_charges": [2, 0, -1, -2], "transition_levels": [{"charges": "+2/0", "above_valence_band_eV": 1.55, "below_conduction_band_eV": 1.43}, {"charges": "0/-1", "above_valence_band_eV": 2.62, "below_conduction_band_eV": 0.36}, {"charges": "-1/-2", "above_valence_band_eV": 2.65, "below_conduction_band_eV": 0.33}]}, "structure": {"cell": {"a": 6.712, "b": 11.63, "c": 6.71, "beta": 109.46}, "sites": [["Zn", "4a", 0, 0.0828, 0], ["Zn", "4a", 0.0152, 0.2437, 0.5009], ["Zn", "4a", 0.0183, 0.4102, 0.0132], ["Se", "4a", 0.386, 0.0848, 0.1288], ["S", "4a", 0.3857, 0.2524, 0.6301], ["S", "4a", 0.3865, 0.417, 0.1297]], "relaxed_in": "r²SCAN", "starting_structure": "a calculated one from the Alexandria database"}, "ground_state": {"method": "r²SCAN", "program": "our DFT code", "energy_above_hull_meV_per_atom": 6, "magnetic_order": "none"}, "notes_on_the_results": {"notes": ["Charges from +2 to −4 were calculated, in a supercell of 48 atoms whose images lie 10.3 Å apart. There, at one mean-value k-point, away from Γ, VASP relaxed 21 defect structures with PBEsol, and then, with r²SCAN, the best at each charge that the defect held. A relaxation stops, often at its first step in the second functional, once it is predicted to gain under 4 meV more in the first or 8 meV in the second, and that gain is counted. One that runs out of steps may have up to 50 meV left. The size correction (after Kumagai and Oba) uses a static permittivity of 8.9. Of two sites it is on the one that is lowest at a charge of +2, by 0.01 eV in PBEsol. Its other charges were started only there, and on another site its levels may differ.", "VASP then ran HSE06 on five of the defect's structures and on the perfect cell, with the atoms held. Those are the states that were stable in r²SCAN or might become so, and the hybrid hasn't tested any other charge. The valence-band top is the perfect cell's highest level, moved by r²SCAN's step from its k-point to the true top, and the gap of 3.0 eV is HSE06's by our DFT code.", "As the Fermi level rises through the gap, the defect's charge goes from +2 to 0, then −1, then −2. (+2/0) lies 1.55 eV above the valence-band top and 1.43 eV below the conduction-band bottom. It takes more than one electron at once (negative U), and there the charge +1 lies 0.40 eV higher. (0/−1) lies 2.62 eV above the valence-band top and 0.36 eV below the conduction-band bottom. (−1/−2) lies 2.65 eV above the valence-band top and 0.33 eV below the conduction-band bottom.", "Counting from the valence-band top, the study from r²SCAN's energies, in the same gap, has (+2/0) at 1.52 eV; (0/−2) at 2.52 eV.", "At a charge of +2, its 4 nearest Zn (at first 2.34 Å away) move about 0.6 Å outwards. At a charge of 0, its 4 nearest Zn (at first 2.34 Å away) move by up to 0.3 Å outwards and 0.6 Å inwards. At a charge of −1, with one unpaired electron and 61% of the atoms' spin on four Zn, its 4 nearest Zn (at first 2.34 Å away) move about 0.45 Å inwards. At a charge of −2, its 4 nearest Zn (at first 2.34 Å away) move about 0.45 Å inwards.", "The charge −1 is stable by only 0.01 eV, which is within this method's error, so it may not be stable at all. HSE06 often makes so wide a gap too narrow, by a few tenths of an eV or, in the widest, by over 2 eV, so levels may lie further from one edge or both than is given, and one just inside the true gap may be missed."]}, "run_times": {"this_property": ["Our DFT code, r²SCAN single point (12 atoms, 36 k-points): 7 s on 4 vCPUs (Intel Xeon 6975P-C).", "Our DFT code, HSE06 single point with band energies (12 atoms, 36 k-points, bands at 1 k-point): 80 s on 16 vCPUs (AMD EPYC).", "Our DFT code, r²SCAN single point with band energies (12 atoms, 100 k-points, bands at 4 k-points): 27 s on 4 vCPUs (AMD EPYC).", "Our DFT code, r²SCAN DFPT Γ-point phonons, permittivity and Born charges with their ground state (12 atoms, 4×4×4 k-mesh, further k-points of its own for the field's response): 79 s on 16 vCPUs (AMD EPYC).", "pydefect, finite-size charge corrections, 28 runs: 2 to 6 s each on 4 vCPUs, summing to 88 s.", "Its runs, timed or not, include those on the perfect crystal, and the semilocal search for the defect's structures."]}}